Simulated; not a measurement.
{"formula": "InSe", "space_group": "P-6m2", "property": "point defect", "of": {"defect": "Se vacancy", "site": ["Se", "2i", "2/3", "1/3", 0.158]}, "method": {"name": "HSE06 supercell at one k-point, with the atoms held where r²SCAN+rVV10 left them after a search in PBEsol, and corrected for its size", "program": "VASP 6.6.1, with our DFT code for the band gap and the permittivities, and pydefect 0.10.1 for the correction", "known_error": "Seven anion vacancies' levels were 0.5 eV from measured ones on average."}, "caution": "Some of these results are doubtful; see the notes after them.", "structure": {"cell": {"a": 4.019, "c": 16.836}, "sites": [["In", "2g", 0, 0, 0.0827], ["In", "2h", "1/3", "2/3", 0.4173], ["Se", "2g", 0, 0, 0.342], ["Se", "2i", "2/3", "1/3", 0.158]], "relaxed_in": "r²SCAN+rVV10", "starting_structure": "a calculated one from the Materials Project"}, "values": {"host_band_gap_eV": 1.15, "stable_charges": [0], "transition_levels": []}, "ground_state": {"method": "r²SCAN+rVV10", "program": "our DFT code", "energy_above_hull_meV_per_atom": 0, "magnetic_order": "none"}, "notes_on_the_results": {"notes": ["Charges from +2 to −2 were calculated, in a supercell of 56 atoms whose images lie 10.6 Å apart. There, at one mean-value k-point, away from Γ, VASP relaxed 16 defect structures with PBEsol, and then, with r²SCAN+rVV10, the best at each charge that the defect held. A relaxation stops, often at its first step in the second functional, once it is predicted to gain under 4 meV more in the first or 8 meV in the second, and that gain is counted. One that runs out of steps may have up to 50 meV left. The size correction (after Kumagai and Oba) uses a static permittivity taken as 7.6 to 10.7 by axis. In our DFT code's perturbation theory with r²SCAN a polar vibration is too near zero in frequency to fix the permittivity, and that vibration is taken as real and very soft. Of two sites it is on the one that is lowest at a charge of 0, by 0.00 eV in PBEsol. Its other charges were started only there, and on another site its levels may differ.", "VASP then ran HSE06 on four of the defect's structures and on the perfect cell, with the atoms held. Those are the states that were stable in r²SCAN or might become so, and the hybrid hasn't tested any other charge. The valence-band top is the perfect cell's highest level, moved by r²SCAN's step from its k-point to the true top, and the gap of 1.1 eV is HSE06's by our DFT code.", "The defect is neutral at every Fermi level, with no level found in the gap. No positive state was found to be stable in the gap (though the crossing (+1/0) lies only 0.14 eV inside the valence band). No negative state was found to be stable in the gap (though the crossing (0/−1) lies only 0.01 eV inside the conduction band).", "Counting from the valence-band top, the study from r²SCAN+rVV10's energies, in the same gap, has (0/−1) at 1.03 eV.", "At a charge of 0, its 3 nearest In (at first 2.64 Å away) move about 0.35 Å inwards.", "The remaining notes are on the crystal's structure and ground state.", "At its size, the gap in r²SCAN+rVV10 is typically 20 to 40% too narrow, by our tests, and can be under half the real one."]}, "run_times": {"this_property": ["Our DFT code, r²SCAN single point, 2 runs (8 atoms): 5 s (72 k-points) and 11 s (243 k-points) on 4 vCPUs (AMD EPYC).", "Our DFT code, r²SCAN single point with band energies, 3 runs (8 atoms): from 10 s (128 k-points, bands at 3 k-points) to 23 s (128 k-points, bands at 78 k-points) on 4 vCPUs (AMD EPYC), summing to 44 s.", "Our DFT code, HSE06 single point (8 atoms, 98 k-points): 39 s on 16 vCPUs (AMD EPYC).", "Our DFT code, r²SCAN DFPT Γ-point phonons, permittivity and Born charges with their ground state (8 atoms, 128 k-points, 128-point k-mesh for the density and further k-points of its own for the field's response): 47 s on 16 vCPUs (AMD EPYC).", "pydefect, finite-size charge corrections, 19 runs: 2 to 3 s each on 4 vCPUs, summing to 43 s.", "Its runs, timed or not, include those on the perfect crystal, and the semilocal search for the defect's structures."]}}